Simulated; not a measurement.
{"formula": "C14H10F4I2N6", "space_group": "P2_1/c", "property": "Bader charges", "method": {"name": "r²SCAN+rVV10, with Bader's analysis of the density", "program": "our DFT code", "known_error": "In our tests on over 100 crystals, our DFT code's and VASP's mean charges of an element differed by 0.01 e in the median, and by about 0.3 e at most, in perchlorates, where our DFT code's match a calculation with all the electrons."}, "notes": ["Sites are numbered by element in the order of the structure's list, and are given only where an element's atoms differ by 0.05 e or more.", "A Bader charge is not an oxidation state: in a salt it's usually smaller, and in an alloy it also counts how the atoms share the space.", "Our own script averages the atoms' charges, and gives any maximum of the density on a bond between two like atoms of a non-metal or metalloid to those atoms.", "The values leave out spin–orbit coupling.", "The remaining notes are on the crystal's structure and ground state.", "In a crystal of molecules, the gap in r²SCAN+rVV10 was typically 35 to 45% narrower than by G₀W₀ in our tests."], "structure": {"cell": {"a": 7.709, "b": 5.561, "c": 19.995, "beta": 101.88}, "sites": [["C", "4e", 0.0254, 0.0824, 0.438], ["C", "4e", 0.0756, 0.1232, 0.5609], ["C", "4e", 0.0991, 0.203, 0.4977], ["C", "4e", 0.2755, 0.7119, 0.7976], ["C", "4e", 0.3095, 0.7338, 0.3666], ["C", "4e", 0.4248, 0.1434, 0.322], ["C", "4e", 0.4599, 0.0876, 0.3927], ["H", "4e", 0.1999, 0.6696, 0.2594], ["H", "4e", 0.2612, 0.5675, 0.3846], ["H", "4e", 0.3984, 0.6088, 0.576], ["H", "4e", 0.4286, 0.6993, 0.0096], ["H", "4e", 0.4721, 0.1894, 0.8039], ["N", "4e", 0.3342, -0.004, 0.2763], ["N", "4e", 0.3999, 0.6199, 0.9142], ["N", "4e", 0.4488, 0.7385, 0.0607], ["I", "4e", 0.1912, 0.1992, 0.1523], ["F", "4e", 0.0542, 0.1687, 0.3787], ["F", "4e", 0.1945, 0.098, 0.9929]], "relaxed_in": "r²SCAN+rVV10", "starting_structure": "a measured one from the Crystallography Open Database"}, "values": {"mean_charges_e": {"C": 0.55, "H": 0.24, "N": -1.31, "I": 0.29, "F": -0.69}, "charges_of_unlike_sites_e": {"C1": 0.6, "C2": -0.15, "C3": 0.59, "C4": 0.51, "C5": 0.55, "C6": 0.6, "C7": 1.13, "H1": 0.08, "H2": 0.09, "H3": 0.44, "H4": 0.51, "H5": 0.08}, "mean_basin_volumes_Å3": {"C": 9.0, "H": 5.1, "N": 15.4, "I": 41.1, "F": 15.0}}, "ground_state": {"method": "r²SCAN+rVV10", "program": "our DFT code", "energy_above_hull_meV_per_atom": 331, "magnetic_order": "none"}, "run_times": {"this_property": ["Our DFT code, r²SCAN+rVV10 single point with Bader charges (72 atoms, 60 k-points): 78 s on 16 vCPUs (Intel Xeon)."]}}